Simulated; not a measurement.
{"formula": "Ti7Br16", "space_group": "P2_1/c", "property": "magnetic ground state among collinear orders", "method": {"name": "r²SCAN+U+rVV10 (U = 1.4 eV on Ti)", "program": "dft", "known_error": "On oxides and halides with a U in our tests, it told rightly whether a magnet has a net moment or is an antiferromagnet in 158 of 184, missed measured ordered moments by 0.3 μB on average, and gave an order to 10 of 11 that really have none. Its competing phases and elements may have used any of our builds. Put on one zero, their energies agreed within 0.13 meV per atom in nine of ten, but about one magnetic run in fifty ended in another state."}, "notes": ["The moments are spins alone, and a site's is that within a sphere whose radius is about 0.4 of its atom's shortest bond.", "A label such as Ti1 counts that element's sites, in the structure's order.", "In our tests on five chlorides and bromides, the gap in r²SCAN with a U was up to 1.5 eV too narrow.", "With a U, an order of the d orbitals can distort a crystal far more than it really does."], "caution": "Some of these results are doubtful; see the notes after them.", "values": {"magnetic_order": "ferrimagnetic", "kind_of_order_is_decided_in_this_method": false, "net_moment_μB_per_formula_unit": 4.0, "magnetisation_T": 0.074, "site_moments_μB": {"Ti1": 1.6, "Ti3": 1.18, "Ti2": 1.27, "Ti4": -1.56, "Br3": -0.04}, "list_of_orders": [{"order": "spins opposed in none of the Ti2–Ti3 pairs at 3.48 Å, all of the Ti3–Ti4 pairs at 3.69 Å, all of the Ti1–Ti4 pairs at 3.88 Å, all of the Ti1–Ti2 pairs at 3.94 Å and none of the Ti1–Ti3 pairs at 3.97 Å", "energy_meV_per_magnetic_atom": -0.8}, {"order": "spins opposed in none of the Ti2–Ti3 pairs at 3.48 Å, all of the Ti3–Ti4 pairs at 3.69 Å, none of the Ti1–Ti4 pairs at 3.88 Å, all of the Ti1–Ti2 pairs at 3.94 Å and none of the Ti1–Ti3 pairs at 3.97 Å", "energy_meV_per_magnetic_atom": 0.0}, {"order": "the ground state's order (spins opposed in none of the Ti2–Ti3 pairs at 3.48 Å, all of the Ti3–Ti4 pairs at 3.69 Å, all of the Ti1–Ti4 pairs at 3.88 Å, none of the Ti1–Ti2 pairs at 3.94 Å and none of the Ti1–Ti3 pairs at 3.97 Å)", "energy_meV_per_magnetic_atom": 0}, {"order": "spins opposed in all of the Ti2–Ti3 pairs at 3.48 Å, none of the Ti3–Ti4 pairs at 3.69 Å, none of the Ti1–Ti4 pairs at 3.88 Å, all of the Ti1–Ti2 pairs at 3.94 Å and none of the Ti1–Ti3 pairs at 3.97 Å", "energy_meV_per_magnetic_atom": 39}]}, "structure": {"cell": {"a": 7.655, "b": 10.74, "c": 16.974, "beta": 115.61}, "sites": [["Ti", "2a", 0, 0, 0], ["Ti", "4e", 0.1357, 0.2406, 0.3723], ["Ti", "4e", 0.2498, 0.0083, 0.2596], ["Ti", "4e", 0.3767, 0.7454, 0.1255], ["Br", "4e", 0.0009, 0.2492, 0.4957], ["Br", "4e", 0.1156, 0.0041, 0.8695], ["Br", "4e", 0.121, 0.0015, 0.3749], ["Br", "4e", 0.2386, 0.7444, 0.7506], ["Br", "4e", 0.2493, 0.2486, 0.7462], ["Br", "4e", 0.364, 0.5005, 0.6302], ["Br", "4e", 0.3906, 0.5009, 0.1308], ["Br", "4e", 0.4867, 0.2387, 0.9922]], "relaxed_in": "r²SCAN+U+rVV10 (U = 1.4 eV on Ti)", "starting_structure": "a measured one from the Crystallography Open Database"}, "ground_state": {"method": "r²SCAN+U+rVV10", "program": "dft", "energy_above_hull_meV_per_atom": 13}, "notes_on_the_results": {"notes": ["By their coarse meshes of k-points, the list's energies can be several meV off.", "Its volume ends 7% larger than in the measured structure from which it began, which is beyond the usual error.", "The crystal's relaxation began in space group Pnnm with 46 atoms in the primitive cell, and didn't keep that symmetry.", "The magnetic order is undecided, since the lowest states are too close to rank with confidence. One of them has opposed spins and no net moment, and the values are for another. Spins are parallel out to 3.48 Å, and opposed in all of the Ti3–Ti4 pairs at 3.69 Å and in all of the Ti2–Ti4 pairs at 3.72 Å.", "No state is clearly lower than this one, of those found from 73 collinear starts. The list's distances and energies, per Ti, are from rougher runs with fewer k-points, on the structure relaxed from parallel spins. With the two compared states relaxed and with the full k-points, the lowest of them lies 0.8 meV per Ti below this state, which is too little to count. Some spins of a parallel start turned over by themselves, so there is no relaxed parallel state to compare with. The gap depends on the order: in r²SCAN+U+rVV10 and on the same k-points, another state, with opposed spins and no net moment, has a gap that is 0.07 eV wider. The list leaves out further states, from +0.7 up.", "The electrons with a U may settle in several states, and this is the lowest that a search found in this cell. The orbitals with a U have less symmetry than the starting structure, and the atoms were free to follow. A run that starts from free atoms' orbitals, with high parallel spins, ends instead in another insulating state. That lies 17 meV per atom above the lowest state that a search of the orbitals finds, with both on a starting guess that a learned potential had relaxed and DFT hadn't."]}}